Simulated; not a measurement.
{"subject": "Diffusion of one Al adatom on monolayer h-BN", "series": ["Adatoms on monolayer h-BN, in which the adatom changes", "Al adatoms on free-standing monolayers, in which the monolayer changes"], "substrate": "The cell has B₂₅N₂₅ and one adatom, in 12.50 × 12.50 Å at 60°, and is 15.5 Å high. The sheet is free-standing, with no atom held, and its unstrained r²SCAN+rVV10 lattice constant is 2.499 Å. The clean slab was relaxed in each semilocal method, also from one random shake, which found nothing lower by over 0.02 eV.", "method": {"r²SCAN+rVV10": "Plane-wave PAW in the DFT code, with a cutoff of 510 eV (the middle of a smooth one), 2 × 2 k-points centred on Γ, Gaussian smearing of 0.01 eV extrapolated to zero, and a dipole correction. Spin is collinear, with a free moment. Each site and saddle is converged to 0.03 eV/Å on DFT's own forces, and each saddle's DFT curvature along its path is negative or nearly zero, unless a doubt says otherwise. Forces had an SCF tolerance of 1e-6 eV an atom, which is looser than the default. Each energy had the default, and the program's search for lower electronic states.", "rev-vdW-DF2": "Converged in the same way at its own lattice constant (+0.4%), with a cutoff of 510 eV. Its points began at r²SCAN+rVV10's, and it had no search of its own for other sites or paths.", "PBEsol": "Converged in the same way at its own lattice constant (+0.2%), with a cutoff of 510 eV. Its points began at r²SCAN+rVV10's, and it had no search of its own for other sites or paths.", "HSE06+D3(BJ)": "Single points on r²SCAN+rVV10's structures, at 510 eV, with the search for lower electronic states. D3 has its published weights, under which its coefficients can jump along a path, so the barriers are HSE06's without it. Only each route's highest saddle was repeated.", "search": "The learned potential PET-MAD-S v1.6.0, corrected to this case's 32 r²SCAN+rVV10 points, proposed the structures. From 6 unlike places it found 1 site and traced 1 path between sites. Exchange with the surface's atoms isn't covered. Every energy here is DFT's, but which sites a saddle joins, and the stability of each point in other directions, rest on that corrected potential.", "left_out": "The energies have no zero-point or thermal part, and no spin–orbit coupling. The cell is neutral, and the surface has no defects but those named."}, "known_errors": ["Against 87 measured barriers on flat faces, mostly of metals, r²SCAN+rVV10's median error is 26% (0.08 eV), more often too high than too low, which misses our mark of 20%. Between cases that share an adatom or a substrate and differ by over 0.1 eV, it has the right order in 169 of 186 pairs, with a mean error of 47% of the mean difference. The measurements have errors too, and those of different laboratories sometimes differ severalfold. Only 9 of them aren't on metals (Ge(001), Si(001), TiO2(110), graphene), and there the median error is 31% (0.09 eV), or 26% in PBEsol.", "Against 26 measured adsorption energies of metal atoms, nearly all on metals, r²SCAN+rVV10's median error is 26% (0.53 eV; always guessing the measured median gives 15%), and it binds too strongly in 21. That misses our mark of 10%.", "A harder search from other starts, begun on another potential, was made for 10 random cases of this sort. It changed 1 of 8 barriers by over 0.03 eV (+0.03 eV), and 1 more had a value in only one of the searches. Rearranged structures are only met by chance, and it met one over 0.1 eV below the usual search's lowest in none of those cases. In one its lowest site was 0.4 eV (15%) higher.", "In 5 random cases on sheets, a wider cell changed barriers by a mean of 0.01 eV (2% of their mean size) and at most 0.02 eV, and adsorption energies by a mean of 0.03 eV (1% of their mean size) and at most 0.08 eV. In 1 case the larger cell gave no barrier."], "meanings": "An adsorption energy is from the clean slab and the free atom, and is negative where the atom binds. A barrier for hopping is the highest saddle on the lowest route that was found from the adatom's lowest site to a copy of it, less that site's energy. A structure counts as rearranged, and not as a site, if an atom of the slab has left its place, or if the adatom lies over 2 Å below where it would touch the slab from above (by covalent radii).", "energies_eV": {"barrier for hopping, in the easiest direction": {"r²SCAN+rVV10": 0.028, "rev-vdW-DF2": 0.031, "PBEsol": 0.053, "HSE06": 0.02}, "adsorption energy": {"r²SCAN+rVV10": -0.297, "rev-vdW-DF2": -0.323, "PBEsol": -0.358, "HSE06+D3(BJ)": -0.429}}, "agreement_between_methods": ["The barrier for hopping spans 0.033 eV among these 4 methods, or 100% of their mean size.", "The adsorption energy spans 0.132 eV among these 4 methods, or 38% of their mean size.", "They agree on the sign of each energy that more than one of them gives."], "rates_per_second": {"about": "At 25, 100, 250 and 400 °C, for crossing one copy of that saddle from the site that its barrier counts from, by transition-state theory with no tunnelling or recrossing. Every method takes r²SCAN+rVV10's prefactors, which treat the adatom alone, on a held slab, as a quantum harmonic oscillator. The prefactors haven't been checked against measurements, and an error of 0.1 eV in a barrier changes a rate 49-fold at 25 °C and 5.6-fold at 400 °C.", "hopping, in the easiest direction": {"prefactor": "1.3e12, 1.3e12, 1.3e12, 1.3e12 (from vibrations of 1.4, 1.9 and 2.2 THz at the site, and 1.9 and 2.5 THz across the saddle)", "note": "The barrier is under 3 kT from 25 °C in r²SCAN+rVV10, rev-vdW-DF2, PBEsol and HSE06. The motion is then no longer by separate hops, and the rate is only a scale.", "r²SCAN+rVV10": "4.2e11, 5.3e11, 6.7e11, 7.7e11", "rev-vdW-DF2": "3.8e11, 4.8e11, 6.3e11, 7.4e11", "PBEsol": "1.6e11, 2.4e11, 3.9e11, 5.0e11", "HSE06": "5.8e11, 6.7e11, 8.1e11, 8.9e11", "fastest_over_slowest": "3.6, 2.8, 2.1, 1.8"}}, "routes_in_r²SCAN+rVV10": {"barrier for hopping, in the easiest direction": "Routes of this height span the whole plane. On the corrected potential one of them has 1 move, of 2.5 Å, and advances by (-1.2, -2.2) Å."}, "sites_and_saddles_in_r²SCAN+rVV10": {"lowest site": {"place": "0.3 Å from the site above N", "nearest_neighbours_A": "1 N at 2.69, 2 B at 3.03, 1 B at 3.26", "height_over_the_clean_slab's_outermost_atom_A": 2.77, "most_displaced_atom_of_the_slab": "N, by 0.11 Å", "adatom's_Bader_charge_e": 0.11, "adatom's_Hirshfeld_moment_muB": 0.75, "cell's_moment_muB": 1.0, "highest_filled_and_lowest_empty_level_at_the_sampled_k_points_from_the_vacuum_eV": {"r²SCAN+rVV10": [-3.21, -2.49], "HSE06+D3(BJ)": [-3.35, -2.24]}, "atoms_around_the_adatom_A": "Al 0.00 0.00 0.00; N 0.00 0.32 -2.67; B -1.26 -0.40 -2.72; B 1.26 -0.40 -2.72; B 0.00 1.78 -2.74; N -1.25 -1.84 -2.75; N 1.25 -1.84 -2.75; B 0.00 -2.56 -2.76; N -2.50 0.33 -2.80; N 2.50 0.33 -2.80; N 1.25 2.49 -2.76; N -1.25 2.49 -2.76; B -2.50 1.77 -2.78; B 2.50 1.77 -2.78"}, "saddle of the hop": {"energy_over_the_lowest_site_eV": 0.028, "place": "0.7 Å from a hexagon's centre", "nearest_neighbours_A": "1 B at 2.97, 1 N at 3.09, 1 N at 3.10, 1 B at 3.43, 1 B at 3.44", "height_over_the_clean_slab's_outermost_atom_A": 2.87, "most_displaced_atom_of_the_slab": "N, by 0.07 Å", "adatom's_Bader_charge_e": 0.07, "adatom's_Hirshfeld_moment_muB": 0.81, "cell's_moment_muB": 1.0, "highest_filled_and_lowest_empty_level_at_the_sampled_k_points_from_the_vacuum_eV": {"r²SCAN+rVV10": [-3.2, -2.35], "HSE06+D3(BJ)": [-3.34, -2.11]}, "adatom's_rough_share_of_the_motion_along_the_path": 0.96, "atoms_around_the_adatom_A": "Al 0.00 0.00 0.00; B 0.01 -0.78 -2.87; N -1.23 -0.05 -2.83; N 1.26 -0.05 -2.83; B -1.24 1.40 -2.87; B 1.26 1.40 -2.87; N 0.01 2.12 -2.93; N 0.01 -2.22 -2.94; B -2.49 -0.77 -2.85; B 2.52 -0.77 -2.85"}}, "clean_surface": {"band_edges_on_a_Γ_centred_3x3_mesh_from_the_vacuum_eV": {"r²SCAN+rVV10": [-6.04, -0.84], "HSE06+D3(BJ)": [-6.57, -0.9]}, "the_same_at_the_k_points_of_the_adatom's_runs,_which_can_miss_the_edges": {"r²SCAN+rVV10": [-6.23, -0.84], "HSE06+D3(BJ)": [-6.77, -0.9]}}, "free_atom": {"moment_muB": {"r²SCAN+rVV10": 1.0, "rev-vdW-DF2": 1.0, "PBEsol": 1.0, "HSE06+D3(BJ)": 1.0}}, "run_times": ["r²SCAN+rVV10 scan of a sheet's lattice constant in the DFT code (2 atoms): 7 s on 8 vCPUs (AMD EPYC).", "r²SCAN+rVV10 relaxation of a clean slab (50 atoms): 38 s on 16 vCPUs (AMD EPYC).", "search for sites and paths on the learned potential PET-MAD-S v1.6.0 (51 atoms): 59 s on 8 vCPUs (AMD EPYC).", "r²SCAN+rVV10 single points that steer the search in the DFT code, 6 runs (51 atoms): 46 to 325 s each on 16 vCPUs (AMD EPYC, AMD EPYC 9755, Intel Xeon, Intel Xeon Platinum 8124M).", "search for sites and paths on the learned potential PET-MAD-S v1.6.0, corrected to the DFT points so far, 3 runs (51 atoms): 166 to 261 s each on 8 vCPUs (AMD EPYC).", "r²SCAN+rVV10 points that settle a minimum, and its search for lower states, in the DFT code (51 atoms): 402 s on 16 vCPUs (AMD EPYC).", "r²SCAN+rVV10 points that settle a saddle, and its search for lower states, in the DFT code (51 atoms): 496 s on 16 vCPUs (Intel Xeon).", "r²SCAN+rVV10 single point of a clean slab, with the search for lower states, in the DFT code (50 atoms): 35 s on 16 vCPUs (AMD EPYC).", "r²SCAN+rVV10 states of a free atom in the DFT code (1 atoms): 249 s on 8 vCPUs (AMD EPYC).", "r²SCAN+rVV10 single point of a clean slab, for its band edges, in the DFT code (50 atoms): 6 s on one H200.", "r²SCAN+rVV10 single points for the adatom's vibrations in the DFT code, 2 runs (51 atoms): 194 to 251 s each on 16 vCPUs (Intel Xeon Platinum 8488C).", "rev-vdW-DF2 scan of a sheet's lattice constant in the DFT code (2 atoms): 8 s on 8 vCPUs (AMD EPYC).", "rev-vdW-DF2 relaxation of a clean slab, 2 runs (50 atoms): 7 to 60 s each on 16 vCPUs (AMD EPYC).", "rev-vdW-DF2 single point of a clean slab, with the search for lower states, in the DFT code (50 atoms): 23 s on 16 vCPUs (AMD EPYC).", "rev-vdW-DF2 states of a free atom in the DFT code (1 atoms): 164 s on 8 vCPUs (AMD EPYC).", "rev-vdW-DF2 points that settle a minimum, and its search for lower states, in the DFT code (51 atoms): 193 s on 16 vCPUs (AMD EPYC).", "rev-vdW-DF2 points that settle a saddle, and its search for lower states, in the DFT code (51 atoms): 152 s on 16 vCPUs (AMD EPYC).", "PBEsol scan of a sheet's lattice constant in the DFT code (2 atoms): 7 s on 8 vCPUs (AMD EPYC).", "PBEsol relaxation of a clean slab, 2 runs (50 atoms): 7 to 28 s each on 16 vCPUs (AMD EPYC).", "PBEsol single point of a clean slab, with the search for lower states, in the DFT code (50 atoms): 20 s on 16 vCPUs (AMD EPYC).", "PBEsol states of a free atom in the DFT code (1 atoms): 78 s on 8 vCPUs (AMD EPYC).", "PBEsol points that settle a minimum, and its search for lower states, in the DFT code (51 atoms): 331 s on 16 vCPUs (Intel Xeon).", "PBEsol points that settle a saddle, and its search for lower states, in the DFT code (51 atoms): 143 s on 16 vCPUs (AMD EPYC).", "HSE06+D3(BJ) single point of a clean slab, with the search for lower states, in the DFT code (50 atoms): 27 s on one H200.", "HSE06+D3(BJ) states of a free atom in the DFT code (1 atoms): 80 s on 8 vCPUs (AMD EPYC).", "HSE06+D3(BJ) single point of a clean slab, for its band edges, in the DFT code (50 atoms): 14 s on one H200.", "HSE06+D3(BJ) single points, with the search for lower states, in the DFT code (51 atoms): 34 s on one H100."]}